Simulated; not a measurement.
{"fragment": "TaI3", "formula": "TaI3", "face": "ε-TaN(10-11)", "about": "Part of a network of reactions for the thermal atomic layer deposition of TaN on itself. The slab was cut from the crystal at rev-vdW-DF2's lattice (a = 5.210, c = 2.913 Å), and is 9.2 Å thick, with its lowest 58% of atoms held and N outermost. In rev-vdW-DF2 it had the lowest surface energy of 12 endings with the film's own formula, of 4 low-index faces that aren't polar, each in its smallest cell. In rev-vdW-DF2's tests of this slab with Cl, CO and an adatom, a finer k-mesh than the energies' moved an energy of adsorption by up to 0.02 eV (0.7%), a wider cell (where the site was the same) by 0.006 eV (0.3%), and more held layers by 0.03 eV (1.1%), where the percentages are of those energies' mean size. Vibrations are taken on a rigid slab, so by the reduced mass the stretch of a bond to one of its N, other than H's, can be a quarter or more too low. The film is taken to be this form of the crystal, though it may grow in another, or be amorphous.", "method": "Plane-wave PAW DFT. rev-vdW-DF2 made the structures and vibrations, from starts that learned potentials proposed, and r²SCAN+rVV10, optB88-vdW and RPBE are single points on those structures. optB88-vdW is close kin to rev-vdW-DF2, so their agreement shows little, and RPBE has no dispersion, so it binds large fragments too weakly. A star marks what is adsorbed. Each fragment is alone in its cell on a clean face, where a film that grows is crowded and rough. Energies are electronic, with no zero-point energy unless they say so. The slab is Ta48N48, with its lowest 56 atoms held, in a cell of 1.12 nm² by 25 Å, with a dipole correction. Its k-mesh is 2×2 shifted for structures and 3×3 shifted for energies, which are extrapolated from a Gaussian smearing of 0.2 eV. Each energy had a search for lower electronic states. rev-vdW-DF2's also tested for a magnet, and the other methods have spin only where it found one. Free molecules and solids were relaxed in rev-vdW-DF2 too, in cells and meshes of their own, and each method has one cutoff for them and the slab. Atoms count as bonded within 1.22 times the sum of their covalent radii plus 0.1 Å, and hollows of different stacking aren't told apart. Wavenumbers are with the slab held still, so by the reduced mass the stretch of a bond to one of its atoms is too low, by up to about half where that atom is much the lighter.", "search": "The learned potential PET-MAD relaxed 112 starts, which were made by docking it at random sites. It then tried 64 changes to the lowest. Another learned potential relaxed 144 more starts. DFT relaxed 5 of the proposed structures.", "known_errors": ["Against 9 binding energies of H, O and small molecules on Ru, Rh and Ir, derived from measurements, the mean absolute error was 0.33 eV (29% of the mean size) in rev-vdW-DF2, 0.49 (43%) in r²SCAN+rVV10, 0.33 (29%) in optB88-vdW and 0.29 (25%) in RPBE. In rev-vdW-DF2, all of them were too strong. RPBE's error is mostly that of NH₃ and two alkanes, which it binds too weakly or not at all. In rev-vdW-DF2, 7 differences between them of over 0.2 eV (0.61 on average) were 25% off, and 100% had the right sign. So rev-vdW-DF2 missed our pass mark (0.2 eV and 25%, with differences under 50% off and 85% right in sign). Trends between faces are barely tested. No measured case had a halogen, a precursor or a large ligand, or was on Mo or a compound.", "In all 26 whole reactions that were checked against tabulated enthalpies (of metal halides, carbonyls and RuO₄), all four methods put the way from the gaseous precursor to the film too far uphill, by a mean 1.6 to 1.9 eV a molecule (47% to 57% of the mean size). Their spread doesn't show this error, and how it's shared among the steps is unknown.", "A random 75 early fragments were searched again, about three times as hard and from another seed. In rev-vdW-DF2 that found a state over 0.1 eV lower (3% of a mean formation energy) in 6 of them, by at most 0.8 eV. The larger ones among them had had about 50 to 65 starts on PET-MAD, where later ones have 112."], "first_starts_that_became_something_else_on_PET-MAD": {"TaI2* + I*": 34, "TaI* + 2 I*": 2}, "adsorption_energy_eV": {"reaction": "TaI3(g) → TaI3*", "unpaired_electrons_in_the_gas": 2, "rev-vdW-DF2": -6.78, "r²SCAN+rVV10": -6.89, "optB88-vdW": -6.68, "RPBE": -4.67, "range": "2.22 eV, 35% of their mean size (0.21 eV without RPBE)", "signs": "agree"}, "formation_energy_eV": {"reaction": "Ta(solid) + 3 HI(g) → TaI3* + 1.5 H2(g)", "rev-vdW-DF2": -6.36, "r²SCAN+rVV10": -6.82, "optB88-vdW": -6.54, "RPBE": -4.66, "range": "2.16 eV, 35% of their mean size (0.46 eV without RPBE)", "signs": "agree"}, "desorption": {"about": "Whole, by detailed balance with an ideal gas, assuming that every collision sticks with no barrier, on 15 sites a nm². It may react sooner. The adsorbate's atoms vibrate harmonically on a rigid slab, with imaginary modes and those under 50 cm⁻¹ raised to that, which understates the entropy of what is loosely bound.", "°C": [200, 300, 400], "rev-vdW-DF2_zero_point_change_on_adsorbing_eV": 0.02, "free_energy_of_adsorption_at_10_Pa_eV": {"rev-vdW-DF2": [-5.22, -4.91, -4.61], "r²SCAN+rVV10": [-5.34, -5.03, -4.72], "optB88-vdW": [-5.13, -4.82, -4.51], "RPBE": [-3.11, -2.8, -2.5]}, "log10_rate_constant_per_s": {"rev-vdW-DF2": [-52.1, -39.7, -31.0], "r²SCAN+rVV10": [-53.3, -40.7, -31.9], "optB88-vdW": [-51.1, -38.9, -30.3], "RPBE": [-29.6, -21.1, -15.2], "range": [23.7, 19.6, 16.7], "range_without_RPBE": [2.2, 1.8, 1.6]}}, "in_rev-vdW-DF2": {"bonded": "Ta to 2 N and 4 Ta; I to 1 Ta; I to 2 Ta (×2)", "bonds_to_the_slab_Å": {"Ta1–N(s)": [2.06, 2.06], "Ta1–Ta(s)": [2.64, 3.09, 3.27, 3.45], "I2–Ta(s)": [2.99], "I3–Ta(s)": [2.97, 3.1], "I4–Ta(s)": [2.95, 3.41]}, "own_bonds_Å": {"Ta1–I2": 2.86, "Ta1–I3": 2.94, "Ta1–I4": 2.95}, "bader_charge_e": -0.13, "bader_charges_e": {"Ta1": 1.42, "I2": -0.52, "I3": -0.52, "I4": -0.51}, "work_function_eV": {"clean": 4.28, "with_it": 4.11}, "d_band_centre_of_the_bonded_atoms_when_clean_eV": 0.92, "largest_move_of_a_slab_atom_Å": 0.22, "wavenumbers_cm-1": "35 45 52 58 71 73 87 106 113 137 149 190", "poses_and_their_eV_above_it_on_the_structures_mesh": [["Ta to 2 N and 4 Ta; I to 1 Ta; I to 2 Ta (×2)", 0.0], ["Ta to 1 N and 3 Ta; I to 1 Ta (×3)", 0.4]], "structure_Å": "Ta1 0.00 0.00 0.98; I2 -2.20 1.26 2.29; I3 2.05 -1.95 1.79; I4 1.92 2.09 1.80; Ta(s) -1.24 -0.22 -1.35; Ta(s) 0.68 -2.85 -0.84; Ta(s) 0.67 2.40 -0.85; N(s) 0.85 0.35 -0.87; Ta(s) 2.92 -0.24 -0.48; N(s) -0.81 -1.71 0.17; Ta(s) -2.39 2.37 -0.48"}, "doubts": ["Some of these results are doubtful; see the notes after them."], "notes_on_the_results": {"doubts": ["In DFT 2 of its 5 starts didn't stay whole, and the lowest of those became TaI* + 2 I*, so this minimum may be a high and short-lived one, whose energy is no guide to how strongly the face binds it."]}, "run_times": ["a search for a fragment's poses with the learned potential PET-MAD (100 atoms): 431 s on 16 vCPUs (AMD EPYC).", "relaxations with a learned potential, and not DFT (100 atoms): 24 s on one shared H100.", "rev-vdW-DF2 relaxation of a slab, 6 runs (96 to 100 atoms): 72 to 806 s each on 16 vCPUs (AMD EPYC, Intel Xeon).", "rev-vdW-DF2 single point on a slab, with a search for lower electronic states, 3 runs (96 to 100 atoms): 51 to 1,028 s each on 16 vCPUs (AMD EPYC, Intel Xeon).", "r²SCAN+rVV10 single point on a slab, with a search for lower electronic states, 2 runs (96 to 100 atoms): 242 to 514 s each on 16 vCPUs (AMD EPYC, Intel Xeon).", "optB88-vdW single point on a slab, with a search for lower electronic states, 2 runs (96 to 100 atoms): 78 to 184 s each on 16 vCPUs (AMD EPYC, Intel Xeon).", "RPBE single point on a slab, with a search for lower electronic states, 2 runs (96 to 100 atoms): 83 to 153 s each on 16 vCPUs (Intel Xeon).", "rev-vdW-DF2 force constants of an adsorbate by finite differences in the DFT code (100 atoms): 507 s on 16 vCPUs (AMD EPYC)."]}